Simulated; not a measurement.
{"formula": "RbBa2Mg2F9", "space_group": "R3m", "property": "band gap", "method": {"name": "HSE06, without phonons or spin–orbit coupling, but for the values that name the coupling", "program": "dft"}, "structure": {"cell": {"a": 5.774, "c": 20.891}, "sites": [["Rb", "3a", 0, 0, 0], ["Ba", "3a", 0, 0, 0.2129], ["Ba", "3a", 0, 0, 0.4174], ["Mg", "3a", 0, 0, 0.6056], ["Mg", "3a", 0, 0, 0.8226], ["F", "9b", 0.1632, 0.8368, 0.5444], ["F", "9b", 0.164, 0.836, 0.3166], ["F", "9b", 0.1667, 0.8333, 0.7763]], "relaxed_in": "r²SCAN", "starting_structure": "a calculated one, made by putting other elements into a structure from the Materials Project or the Crystallography Open Database and relaxing it with the learned potential PET-OMat"}, "values": {"band_gap_eV": 9.47, "gap_type": "direct", "valence_top_at": "Γ", "conduction_bottom_at": "Γ", "least_direct_gap_eV": 9.47, "band_gap_with_spin_orbit_eV": 9.43}, "ground_state": {"method": "r²SCAN", "program": "dft", "energy_above_hull_meV_per_atom": 11, "band_gap_eV": 8.25, "magnetic_order": "none"}, "notes_on_the_results": {"notes": ["The gap with spin–orbit coupling is HSE06's, less the 0.04 eV that the coupling takes from the gap in r²SCAN on this structure."], "on_the_method": {"known_error": "In our tests on 19 halides to which it gave over 6 eV, HSE06 was 2 eV narrower than the measured gap on average."}}, "run_times": {"this_property": ["HSE06 single point with band energies (14 atoms, 25 k-points, bands at 3 k-points): 19 s on 16 vCPUs (Intel Xeon).", "r²SCAN+SOC single point with band energies (14 atoms, 4×4×4 k-mesh, with a search for the band edges over many further k-points): 41 s on 16 vCPUs (Intel Xeon).", "Together these used 16 vCPU-minutes.", "Of these, the runs added for a study of the band edges with spin–orbit coupling (methods run: r²SCAN+SOC) used 11 vCPU-minutes.", "A calculation may also rest on runs that weren't added for it."]}}